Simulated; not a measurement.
{"formula": "WIr2", "space_group": "Cmcm", "property": "plasma frequency and Fermi velocity", "method": {"name": "r²SCAN", "program": "The DFT code and BoltzTraP2 26.3.1", "known_error": "In our tests on 28 metals, its plasma frequencies missed the measured ones by 13% in the median and were mostly too high, most of all in the magnets Fe and FeSn, at 1.7 and 2.6 times the measured."}, "notes": ["BoltzTraP2 interpolated the bands from 2670 irreducible k-points. The sums over the Fermi surface are at 300 K, without spin–orbit coupling. The plasma frequency is Drude's, unscreened. All electrons are taken to have one mean free path λ, which isn't calculated. Correlations that make electrons heavier are left out."], "caution": "The crystal's structure or ground state is in some doubt; see the notes after the results.", "structure": {"cell": {"a": 2.771, "b": 14.372, "c": 4.402}, "sites": [["W", "4c", 0, 0.1116, 0.25], ["Ir", "4c", 0, 0.4439, 0.25], ["Ir", "4c", 0, 0.7757, 0.25]], "relaxed_in": "r²SCAN", "starting_structure": "a calculated one from the Alexandria database"}, "values": {"plasma_frequency_eV": 5.73, "rms_fermi_velocity_1e5_m_per_s": 5.56, "resistivity_times_mean_free_path_1e-16_ohm_m2": 8.9, "lowest_plasma_frequency_eV": 4.14, "highest_plasma_frequency_eV": 7.14, "resistivity_times_mean_free_path_along_best_axis_1e-16_ohm_m2": 5.93, "resistivity_times_mean_free_path_along_worst_axis_1e-16_ohm_m2": 17.1}, "ground_state": {"method": "r²SCAN", "program": "dft", "energy_above_hull_meV_per_atom": 23, "magnetic_order": "none"}, "notes_on_the_results": {"notes": ["The plasma frequency is 7.14 eV along a, 5.51 along c and 4.14 along b, with a root mean square of 5.73. On their own k-mesh, these sums have 0.59 states per eV and atom at the Fermi level.", "The resistivity times λ is 5.93 × 10⁻¹⁶ Ω m² along a, 9.09 along c and 17.1 along b, with a harmonic mean of 8.90.", "The remaining notes are on the crystal's structure and ground state.", "The crystal lies 23 meV per atom above another structure of this formula, one from Alexandria in space group Pnma."]}, "run_times": {"this_property": ["r²SCAN single point with band energies, 4 runs (6 atoms, 480 k-points): from 21 s (bands at 170 k-points) to 33 s (bands at 320 k-points) on 4 vCPUs (Intel Xeon), summing to 2.0 min.", "r²SCAN single point with band energies, 4 runs (6 atoms, 480 k-points): from 10 s (bands at 399 k-points) to 22 s (bands at 1,335 k-points) on 16 vCPUs (Intel Xeon), summing to 60 s.", "BoltzTraP2, band interpolation and Boltzmann transport, 4 runs (6 atoms, 7 bands): from 7 s (170 irreducible k-points) to 43 s (2,670 irreducible k-points) on 4 vCPUs (AMD EPYC), summing to 70 s.", "Together these used 29 vCPU-minutes."]}}